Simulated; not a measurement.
{"film": "CoSi2", "face": "CoSi₂(110)", "precursor": "Co(acac)2", "co_reactants": ["SiH2Cl2"], "abbreviations": {"Hacac": "acetylacetone (enol), C5H8O2", "acac": "acetylacetonate, C5H7O2"}, "about": "A calculated cycle of thermal atomic layer deposition (ALD), in growth on one face of the film itself, so it says nothing of nucleation on another material. Its values are calculated, and use a measurement only where they say so. The precursor and the process may never have been tried, and volatility wasn't calculated. * marks an adsorbed species, (g) a gas and (s) a solid. Formulas show which atoms are joined, and no multiple bonds.", "caveat": "In rev-vdW-DF2's tests of this slab with Cl, CO and an adatom, a finer k-mesh than the energies' moved an energy of adsorption by up to 0.03 eV (1.8%), a wider cell (where the site was the same) by 0.02 eV (1.3%), and more held layers by 0.03 eV (1.8%), where the percentages are of those energies' mean size.", "series": ["Thermal ALD on CoSi₂(110) with SiH2Cl2, in which the metal's precursor changes", "Thermal ALD on CoSi₂(110) from Co(acac)2, in which the co-reactant changes", "Thermal ALD from Co(acac)2 and SiH2Cl2, in which the film or its face changes"], "conditions": "Co(acac)2 at 10 Pa for 2 s, then SiH2Cl2 at 100 Pa for 10 s, each followed by 5 s in vacuum.", "method": {"slab": "The slab was cut from the crystal at rev-vdW-DF2's lattice (a = 5.349 Å), and is 7.6 Å thick, with its lowest 60% of atoms held and Co and Si outermost. In rev-vdW-DF2 its surface energy is 16% above that of the lowest face that was tried, (111), at chemical potentials midway between those of the film's equilibria with its two neighbouring solids.", "dft": "Plane-wave PAW DFT in our DFT code. Each adsorbed fragment and each step was calculated alone on a slab about 11 to 14 Å wide. Learned potentials proposed poses and paths, and rev-vdW-DF2 gave the structures and the adsorbates' harmonic vibrations. r²SCAN+rVV10, optB88-vdW and RPBE are single points on those. optB88-vdW is close kin to rev-vdW-DF2, so their agreement shows little. RPBE has no dispersion, and can leave a molecule unbound on those structures, which acts as a false barrier to its landing, so its kinetics means little for bulky precursors.", "network": "The steps were listed by rule: the loss of each ligand, the scissions of small fragments, chosen transfers of H and of ligands, and the ways to volatile products. A step outside that list may be faster. A metal complex or silane that any of our cycles doses is taken only in the pose in which it lands, even where a step makes it on the face. Some have a form that is lower by 0.2 to about 2 eV, so such a step can be far too slow. A larger ligand breaks down only by the one or two routes that a rough search with the learned potential PET-MAD found easiest, and takes H in one order. That choice matters: for one Ru precursor, adding other cycles' carbon fragments cut the growth 7 to 600 times, and the precursor's own deposition thousands of times.", "rates": "Harmonic transition-state theory, on the adsorbates' own modes less a saddle's lowest, with those under 50 cm⁻¹ raised to that, and ideal gases with their full entropy. There's no tunnelling, and equivalent paths count once. Diffusion and a molecule's landing in its adsorbed state are assumed to have no barrier. An atom joins or leaves a solid, with no barrier, as a bare adatom. On a flat face a lone one usually lies well above the solid, so the last ligand may leave more easily at a real step or island. A metal atom can also do so with one of the face's O, as at a kink, and in a further run with one halogen. Either can give etching, which may or may not be real. Where DFT's layers of a compound film's own elements, or of Al or Zn, gather into islands, atoms also pass straight between those and the solids, which can speed etching as well as growth, though a step's values are a lone adatom's. Other atoms first have to leave theirs.", "simulation": "Our own mean-field rate equations, with 15 sites a nm² and nothing fitted to measurements, ran from the clean face for up to 100 cycles. Residues can go on building up for thousands, so even a growth that isn't marked as still changing may later fall, or stop. By-products never return, one with a metal, Si or B but no C or H leaves no faster than its vapour pressure in that functional allows (where it isn't also a reactant, and the calculated solids and 100 Pa of O2 can make it up; RPBE's is often many powers of ten above the others', and can give false etching), and the face keeps its structure. In a cycle, residues stay on top and block the face, and a solid that their chemical potentials favour is only noted. The precursor was also run by itself, on the steps that all its cycles on this face share, and once more with its metal's carbides, nitrides, oxides and phosphides free to grow and one atomic layer of the film within reach. Any carbon of its own can also become graphite, with no barrier, in a third such run, and in no other. In those three its own O, and its N except on a nitride, are crowded as its other fragments are. No other solid has a surface of its own, so the model can miss the growth of an oxide that ends a real window. The cycles ended sooner only where they repeated exactly, or were very slow to integrate. Any others are marked as still changing if their deposit varied by over 5% plus 0.005 atoms a nm² in the last 30, unless they swing. A swing's mean can depend on the time steps. The metal and each calculated compound of the film's two elements can grow, with no barrier to nucleation or to mixing, though a bare metal atom reaches a compound only through its pure solid, and one atomic layer of the earlier film can react in each cycle, or in the whole of a reactant's run by itself. Many windows rest on that depth. Si or B that nothing takes up stays adsorbed, so its dose limits itself by assumption. Bare foreign adatoms that are under 1e-20 a site name no solid, unless the face also holds islands of them, or bare carbon chains.", "crowding": "A fragment's binding weakens as in DFT's layers of it, or of one with the same two or more atoms other than H, and steeply beyond the densest, which a small cell can make too sharp for a large ligand. Any other, and NH3, is raised by the layer's spreading pressure times its van der Waals footprint, and if it's volatile by at most its binding. Any attraction in DFT's layers is left out, unless single atoms gather into islands. A gas with a calculated vapour pressure counts as volatile above 1e-4 Pa, a sharp switch that can itself start or stop the growth. Only this cycle's own layers lend their curves, so another cycle on this face may crowd the same fragment differently. A molecule that may lie on top of the layer takes almost no room, so one that evaporates slowly can pile up past a layer. A metal complex's saddle is raised as its reactants are, and any other by the mean of its two sides. There are no hydrogen bonds between unlike species, so NH3 and H2O are hindered too much. In 5678 of our rev-vdW-DF2 calculations of a fragment or a saddle in a layer of another, made after this rule was chosen, the mean rise was 0.52 eV, and 0.80 eV by this rule, whose mean error was 0.50 eV (77% of the rises' mean size). 40% of those layers were of O, CO, Cl or F, and 75% on pure metals. A full layer can jam, since a step's products need their whole size in it, which can give a false lack of growth. Growth can be very sensitive to those sizes: making one residue 7% smaller cut one cycle's a hundredfold, and giving fragments that differ only in H their own sizes, in place of one, moved some onsets by over 200 K, in several functionals alike. The model also assumes that H crowds only H, that bare metal atoms crowd only each other, that a co-reactant's own O, N, halogen, Si, B, Al or Zn species crowd only each other (but for O beside a halide or oxide precursor), and that all the rest crowd each other. In DFT's layers those groups do crowd each other. The assumption stands in for a real layer's defects and for reactions on top of it, so the groups' amounts can add up to more than a real face holds. One further run has a single group. Where a layer was calculated in two cells, and its lone fragment binds more strongly in the wider one than in the narrower, that gain is left out, as is any smaller repulsion."}, "checks_against_measurements": ["This model missed our pass mark against published processes (70% of each outcome right, and temperatures within 50 K, better than guessing their median and 75% in order). So did an earlier version, whose cases guided its changes. It ran at its own doses, on flat faces, and is fitted to no case, but wasn't built blind to any. Growth counted, self-limited or not, at any temperature that the paper tried, unless one foreign solid stayed favoured. The figures are rev-vdW-DF2's. Its new cases are too few for a pass. Of 6 processes that grew the metal, it grew it in 3, but all of those are just old cases with one more dose. In 6 that grew an oxide or a nitride, it grew no metal, but nothing else either. For 7 precursors, its temperatures of decomposition were a mean 219 K from the published ones (42% of the absolute temperature; +162 K with its sign), or 120 K (23%; +40 K) if their carbon can become graphite, against 85 K for guessing their median. Many of the published ones are only upper bounds, and one is disputed. On the old cases, which are no test of the changes, it grew the metal in 19 of the 24 that did (RPBE in 4, and rev-vdW-DF2 in 2 if every adsorbate crowds every other), and wrongly in 3 of the 11 that didn't. It was off by 78 K (16%; +58 K) in 18 lowest reported temperatures of growth, against 47 K for guessing, and by 267 K (50%; +255 K) in 8 of decomposition, or 126 K (24%; +37 K) with graphite, against 86 K. Temperatures outside 50 to 650 °C count as those ends, and without graphite 9 of the 15 precursors didn't decompose below 650 °C. Most of the processes that grew the metal burn the ligands of Ru, Rh or Ir, and none confirms the model's growth from a chloride, or of a silicide or an aluminide.", "The model also missed our pass mark on published processes for Co, Cu, Ni, Pt, W and four nitrides, with no silicide or aluminide among them. They were listed beforehand, but the model was then changed after runs on closely related cycles, and a few weren't calculated. In rev-vdW-DF2 it grew the metal in 13 of 15 that did (7 if every adsorbate crowds every other, and 4 in RPBE), though two of those were only a Cu precursor's own decomposition. The count stayed at 13 until more of nitrogen's steps were added, which made it 14, but that came after these results had been seen, so the gain is no test. It grew the metal in just 2 of 12 more that had been set aside as poorer tests. It grew a conducting nitride in 2 of 10 that did, and only from 450 °C. Of 28 that gave an oxide, another nitride or nothing, it wrongly grew the conductor in 11 (4 with that crowding), and nothing in 14. With O₂ or O₃ as the only co-reactant, all 12 processes of Co, Cu, Ni and W really gave oxides, but it gave the metal in 7. It was off by a mean 122 K (23% of the absolute temperature; +89 K with its sign) in 11 lowest reported temperatures of growth, most of all on the nitrides, against 79 K for guessing their median. In 11 temperatures of decomposition, many only bounds and none on Cu or Ni, it was off by 264 K (51%; +264 K), or 135 K (26%; +84 K) with graphite, against 66 K. Those figures count as 650 °C the 2 that didn't grow below that, and the 7 that didn't decompose (1 with graphite).", "Against the tabulated enthalpies of 26 whole reactions of 12 precursors (halides, carbonyls and RuO₄), for each molecule of precursor, the mean absolute error was 1.57 eV (47% of the mean size) in rev-vdW-DF2, 1.59 (47%) in r²SCAN+rVV10, 1.94 (57%) in optB88-vdW and 1.76 (52%) in RPBE. Every one was too far uphill in every method, so the methods' spread doesn't show this error. VASP repeated three of them in all but RPBE, and was a further 0.05 to 0.36 eV uphill (2% to 13% of the error). In rev-vdW-DF2, 93 differences between them of over 0.3 eV (5.1 on average) were 15% off, and 95% had the right sign. So rev-vdW-DF2 missed our pass mark (0.5 eV and 15%). For 3 that burn two precursors' ligands, the mean absolute error was 5.53 eV (8.9% of the mean size) in rev-vdW-DF2, 4.46 (7.1%) in r²SCAN+rVV10, 5.67 (9.1%) in optB88-vdW and 4.88 (7.8%) in RPBE. So rev-vdW-DF2 missed our pass mark (the same).", "Against 15 barriers of small molecules on Ru, Rh, Ir and NiAl, derived from measurements (three are those of functionals that match molecular beams, one of them RPBE), the mean absolute error was 0.41 eV (46% of the mean size) in rev-vdW-DF2, 0.50 (55%) in r²SCAN+rVV10, 0.35 (39%) in optB88-vdW and 0.16 (18%) in RPBE. On average rev-vdW-DF2 put the 7 from the gas 0.56 eV (77%) too low, the 5 splittings on the surface 0.29 eV (31%) too low and the 3 recombinations 0.28 eV (22%) too high. In rev-vdW-DF2, 29 differences between them of over 0.2 eV (0.87 on average) were 58% off, and 86% had the right sign. So rev-vdW-DF2 missed our pass mark (0.2 eV and 25%, with differences under 50% off and 85% right in sign). RPBE met it. Trends between faces are barely tested. No measured case had a halogen, a precursor or a large ligand, or was on Mo or a silicide.", "Against 9 binding energies of H, O and small molecules on Ru, Rh and Ir, derived from measurements, the mean absolute error was 0.33 eV (29% of the mean size) in rev-vdW-DF2, 0.49 (43%) in r²SCAN+rVV10, 0.33 (29%) in optB88-vdW and 0.29 (25%) in RPBE. In rev-vdW-DF2, all of them were too strong. RPBE's error is mostly that of NH₃ and two alkanes, which it binds too weakly or not at all. In rev-vdW-DF2, 7 differences between them of over 0.2 eV (0.61 on average) were 25% off, and 100% had the right sign. So rev-vdW-DF2 missed our pass mark (0.2 eV and 25%, with differences under 50% off and 85% right in sign). Trends between faces are barely tested. No measured case had a halogen, a precursor or a large ligand, or was on Mo or a compound."], "this_network": {"fragments": 99, "steps": {"with a saddle": 132, "with no saddle on their lowest proposed path": 1, "with an estimated top": 3, "dropped, since a fragment of theirs falls apart by itself": 2}, "layers": 17}, "how_steps_are_given": "Each functional's list is the reaction energy and the barrier (electronic, in eV), and log10 of the rate constant per second at 200, 300 and 400 °C. All are for the bare face, and count from reactants that lie apart, so crowding changes them. A rate is the constant times each reactant's coverage, and a landing's is for one site at its dose's pressure. The bonds and the prefactor are rev-vdW-DF2's, and the prefactor goes with the electronic barrier at 300 °C. The lists of fastest steps rank only scissions, chosen transfers and desorption, and not additions or most other reverse steps, which may be faster.", "cycle": {"simulation": "rev-vdW-DF2's at 600 °C", "outcome": "self-limited growth, with solid SiO2 favoured", "its last cycle's balance for each Co atom, to two figures, without traces but with side reactions, which an endless supply of gas can make huge": "Co(acac)2(g) + 16000 SiH2Cl2(g) → CoSi2(s) + 0.19 CH3CCH(g) + 16000 SiCl2(g) + 2.6 C2H2(g) + 4 CO(g) + 16000 H2(g) + 4 HCl(g)", "route": "One closed route along that cycle's net flows, for one unit of CoSi2. Others run beside it, so its net reaction needn't be the balance.", "net": {"reaction": "Co(acac)2(g) + 5 SiH2Cl2(g) → CoSi2(s) + 3 SiCl2(g) + 3 C2H2(g) + 4 CO(g) + 7 H2(g) + 4 HCl(g)", "electronic energy, and free energy at 200, 300 and 400 °C with each gas at 1 bar, in eV": {"rev-vdW-DF2": [18.7, 6.88, 4.77, 2.66], "r²SCAN+rVV10": [21.59, 9.77, 7.66, 5.55], "optB88-vdW": [18.86, 7.04, 4.94, 2.82], "RPBE": [17.05, 5.23, 3.12, 1.01]}, "agreement": "The functionals agree on the sign at 300 °C, where they differ by up to 4.54 eV, or 89% of its mean size.", "by_other_methods": {"about": "Enthalpy at 298 K, partly from measurement. The gases and the solid's free atoms are in each method, in Gaussians, with rev-vdW-DF2's vibrations. The atoms condense by their elements' measured enthalpies of sublimation (CRC Handbook, 2000), and a compound forms from its elements in rev-vdW-DF2. It has no spin–orbit coupling, whose lowering of a heavy atom would put deposition further downhill. No rate or simulation uses it. Against the tabulated enthalpies of 12 reductions of gaseous halides and oxides by H₂, the mean absolute error was 0.46 eV (20% of the mean size) in ωB97M-V, 0.55 (23%) in ωB97M(2) and 0.35 (15%) in CCSD(T). So ωB97M-V missed our pass mark (0.5 eV and 15%). On the 26 reactions by which the slabs' methods were checked, the mean absolute error was 0.72 eV (21% of the mean size) in ωB97M-V, 0.85 (25%) in ωB97M(2) and 0.32 (9.4%) in CCSD(T). On the 3 that burn ligands, the mean absolute error was 1.68 eV (2.7% of the mean size) in ωB97M-V, 1.68 (2.7%) in ωB97M(2) and 0.32 (2.1%) in CCSD(T) (on the 1 that gave a value). No scored case had Rh or Ir. The double hybrid ωB97M(2) can break down on Ni and Co complexes: it gives 4.0 eV for Ni(CO)4 → Ni + 4 CO, over twice CCSD(T)'s 1.9. No scored case had Co.", "enthalpy_at_25_°C_eV": {"ωB97M-V": 16.71, "ωB97M(2)": 16.71}}}, "doses": [{"dose": "Co(acac)2", "sum": "Co(acac)2(g) → Co* + 4 CO(g) + 7 H2(g) + 3 C2*", "steps": [{"step": "Co(acac)2(g) → Co(acac)2*", "rev-vdW-DF2": [-3.08, 0.0, 3.7, 3.7, 3.6], "r²SCAN+rVV10": [-3.24, 0.0, 3.7, 3.7, 3.6], "optB88-vdW": [-3.13, 0.0, 3.7, 3.7, 3.6], "RPBE": [-0.18, 0.0, -2.6, -2.8, -2.9]}, {"step": "Co(acac)2* → Co(acac)* + acac*", "rev-vdW-DF2": [-1.63, 0.94, 3.5, 5.3, 6.5], "r²SCAN+rVV10": [-1.48, 0.51, 8.1, 9.1, 9.7], "optB88-vdW": [-1.41, 0.9, 4.0, 5.6, 6.8], "RPBE": [-1.59, 0.23, 11.1, 11.5, 11.8], "bonds_at_the_saddle": "Co–O 2.28 Å", "log10_prefactor": 13.6}, {"step": "Co(acac)* → Co(CH3C(O)CC(CH3)O)* + H*", "note": "Its top is the highest of several saddles.", "rev-vdW-DF2": [-0.03, 0.65, 6.7, 7.8, 8.6], "r²SCAN+rVV10": [-0.09, 0.73, 5.8, 7.1, 8.0], "optB88-vdW": [0.02, 0.7, 6.1, 7.4, 8.2], "RPBE": [-0.14, 0.53, 8.0, 8.9, 9.6], "bonds_at_the_saddle": "C–H 1.11 Å", "log10_prefactor": 13.5}, {"step": "Co(CH3C(O)CC(CH3)O)* → Co* + CH3C(O)CC(CH3)O*", "rev-vdW-DF2": [-0.48, 0.37, 8.7, 9.4, 9.9], "r²SCAN+rVV10": [-0.53, 0.36, 8.7, 9.4, 9.9], "optB88-vdW": [-0.57, 0.3, 9.3, 9.9, 10.3], "RPBE": [0.15, 10.9, 11.2, 11.5], "bonds_at_the_saddle": "Co–C 2.70 Å", "log10_prefactor": 12.6}, {"step": "acac* → CH3C(O)CC(CH3)O* + H*", "rev-vdW-DF2": [0.21, 0.66, 8.1, 9.1, 9.8], "r²SCAN+rVV10": [0.15, 0.7, 7.6, 8.6, 9.4], "optB88-vdW": [0.2, 0.67, 7.9, 8.9, 9.7], "RPBE": [0.23, 0.73, 7.3, 8.4, 9.2], "bonds_at_the_saddle": "C–H 1.88 Å", "log10_prefactor": 14.8}, {"step": "CH3C(O)CC(CH3)O* → CH3CCC(CH3)O* + O*", "times": "2", "rev-vdW-DF2": [-0.99, 0.58, 7.4, 8.4, 9.2], "r²SCAN+rVV10": [-1.04, 0.54, 7.8, 8.8, 9.5], "optB88-vdW": [-1.01, 0.68, 6.2, 7.5, 8.4], "RPBE": [-1.11, 0.47, 8.6, 9.4, 10.0], "bonds_at_the_saddle": "C–O 1.72 Å", "log10_prefactor": 13.5}, {"step": "CH3CCC(CH3)O* → CH3CCCCH3* + O*", "times": "2", "rev-vdW-DF2": [-0.79, 0.74, 4.8, 6.1, 7.0], "r²SCAN+rVV10": [-0.84, 0.65, 5.8, 6.9, 7.6], "optB88-vdW": [-0.82, 0.85, 3.7, 5.2, 6.2], "RPBE": [-0.79, 1.11, 0.9, 2.8, 4.2], "bonds_at_the_saddle": "C–O 1.54 Å", "log10_prefactor": 12.6}, {"step": "CH3CCCCH3* → CH3CCCCH2* + H*", "times": "2", "rev-vdW-DF2": [0.08, 0.54, 7.4, 8.2, 8.7], "r²SCAN+rVV10": [-0.12, 0.38, 9.2, 9.6, 10.0], "optB88-vdW": [0.07, 0.65, 6.2, 7.2, 7.9], "RPBE": [0.29, 0.95, 3.1, 4.6, 5.7], "bonds_at_the_saddle": "C–H 1.56 Å", "log10_prefactor": 12.9}, {"step": "CH3CCCCH2* → CH2CCCCH2* + H*", "times": "2", "rev-vdW-DF2": [0.37, 0.73, 6.2, 7.3, 8.0], "r²SCAN+rVV10": [0.3, 0.74, 6.0, 7.2, 8.0], "optB88-vdW": [0.51, 0.88, 4.5, 5.9, 6.9], "RPBE": [0.69, 1.02, 3.0, 4.7, 5.9], "bonds_at_the_saddle": "C–H 1.72 Å", "log10_prefactor": 13.6}, {"step": "CH2CCCCH2* → CH2CCCCH* + H*", "times": "2", "rev-vdW-DF2": [0.18, 0.6, 7.4, 8.4, 9.0], "r²SCAN+rVV10": [0.01, 0.55, 8.0, 8.8, 9.4], "optB88-vdW": [0.26, 0.67, 6.7, 7.8, 8.6], "RPBE": [0.29, 0.75, 5.9, 7.1, 8.0], "bonds_at_the_saddle": "C–H 1.73 Å", "log10_prefactor": 13.7}, {"step": "CH2CCCCH* → CH2CCC* + CH*", "times": "2", "rev-vdW-DF2": [0.23, 1.3, 0.3, 2.6, 4.3], "r²SCAN+rVV10": [0.05, 1.39, -0.7, 1.8, 3.6], "optB88-vdW": [0.2, 1.17, 1.7, 3.8, 5.3], "RPBE": [0.09, 1.16, 1.7, 3.8, 5.3], "bonds_at_the_saddle": "C–C 2.39 Å", "log10_prefactor": 14.0}, {"step": "CH2CCC* → CH2C* + C2*", "times": "2", "rev-vdW-DF2": [0.79, 1.68, -3.9, -0.9, 1.3], "r²SCAN+rVV10": [0.79, 1.7, -4.2, -1.1, 1.1], "optB88-vdW": [0.6, 1.6, -3.0, -0.2, 1.9], "RPBE": [0.72, 1.64, -3.5, -0.6, 1.5], "bonds_at_the_saddle": "C–C 2.31 Å", "log10_prefactor": 13.9}, {"step": "CH2C* → CHC* + H*", "times": "2", "rev-vdW-DF2": [0.41, 1.16, 2.1, 4.0, 5.4], "r²SCAN+rVV10": [0.14, 0.96, 4.3, 5.8, 6.9], "optB88-vdW": [0.56, 1.36, 0.0, 2.3, 3.9], "RPBE": [0.53, 1.21, 1.6, 3.6, 5.1], "bonds_at_the_saddle": "C–H 1.55 Å", "log10_prefactor": 14.3}, {"step": "CHC* → C2* + H*", "times": "2", "rev-vdW-DF2": [1.29, 0.8, 3.1, 4.6], "r²SCAN+rVV10": [0.31, 1.4, -0.4, 2.0, 3.7], "optB88-vdW": [0.41, 1.31, 0.6, 2.9, 4.5], "RPBE": [0.49, 1.3, 0.7, 2.9, 4.5], "bonds_at_the_saddle": "C–H 1.61 Å", "log10_prefactor": 14.4}, {"step": "C2* → 2 C*", "rev-vdW-DF2": [0.64, 1.59, -3.5, -0.6, 1.4], "r²SCAN+rVV10": [0.49, 1.84, -6.2, -2.8, -0.5], "optB88-vdW": [0.66, 1.55, -3.1, -0.3, 1.7], "RPBE": [0.55, 1.69, -4.5, -1.5, 0.7], "bonds_at_the_saddle": "C–C 2.17 Å", "log10_prefactor": 13.3}, {"step": "CH* → C* + H*", "times": "2", "rev-vdW-DF2": [0.91, 1.78, -4.4, -1.2, 0.9], "r²SCAN+rVV10": [0.86, 1.88, -5.4, -2.1, 0.2], "optB88-vdW": [0.91, 1.8, -4.6, -1.4, 0.8], "RPBE": [0.96, 1.86, -5.2, -1.9, 0.4], "bonds_at_the_saddle": "C–H 1.75 Å", "log10_prefactor": 14.4}, {"step": "C* + O* → CO*", "times": "4", "rev-vdW-DF2": [0.12, 2.18, -9.8, -5.7, -2.9], "r²SCAN+rVV10": [0.36, 2.5, -13.1, -8.5, -5.3], "optB88-vdW": [0.15, 2.21, -10.1, -6.0, -3.1], "RPBE": [-0.16, 2.23, -10.2, -6.1, -3.2], "bonds_at_the_saddle": "C–O 1.78 Å", "log10_prefactor": 13.5}, {"step": "CO* → CO(g)", "times": "4", "rev-vdW-DF2": [1.72, 1.72, -1.8, 1.2, 3.3], "r²SCAN+rVV10": [1.85, 1.85, -3.2, 0.1, 2.4], "optB88-vdW": [1.71, 1.71, -1.7, 1.3, 3.4], "RPBE": [1.39, 1.39, 1.7, 4.1, 5.8], "log10_prefactor": 16.3}, {"step": "2 H* → H2*", "times": "7", "rev-vdW-DF2": [0.13, 0.34, 10.7, 11.4, 11.8], "r²SCAN+rVV10": [0.29, 0.49, 9.2, 10.1, 10.7], "optB88-vdW": [0.09, 0.34, 10.7, 11.4, 11.8], "RPBE": [0.07, 0.31, 11.1, 11.7, 12.1], "bonds_at_the_saddle": "H–H 1.38 Å", "log10_prefactor": 14.4}, {"step": "H2* → H2(g)", "times": "7", "rev-vdW-DF2": [0.39, 0.39, 11.3, 11.8, 12.2], "r²SCAN+rVV10": [0.52, 0.52, 9.9, 10.7, 11.2], "optB88-vdW": [0.36, 0.36, 11.6, 12.1, 12.4], "RPBE": [0.22, 0.22, 13.0, 13.1, 13.1], "log10_prefactor": 15.3}]}, {"dose": "SiH2Cl2", "sum": "Co* + 5 SiH2Cl2(g) + 3 C2* → CoSi2(s) + 3 SiCl2(g) + 3 C2H2(g) + 4 HCl(g)", "steps": [{"step": "SiH2Cl2(g) → SiH2Cl2*", "times": "5", "rev-vdW-DF2": [0.0, 4.9, 4.9, 4.8], "r²SCAN+rVV10": [-0.48, 0.0, 4.9, 4.9, 4.8], "optB88-vdW": [-0.5, 0.0, 4.9, 4.9, 4.8], "RPBE": [0.17, 0.17, -0.5, 0.0, 0.5]}, {"step": "SiH2Cl2* → SiHCl2* + H*, with no saddle by assumption", "times": "5", "note": "Many starts of SiH2Cl2* fell apart as they relaxed on the learned potential PET-MAD, so the simulation lets it split and rejoin with no saddle, beside any path that has one. DFT didn't test that.", "reaction_energy_eV": {"rev-vdW-DF2": -0.88, "r²SCAN+rVV10": -1.17, "optB88-vdW": -0.73, "RPBE": -0.7}}, {"step": "SiHCl2* → SiHCl* + Cl*", "times": "2", "rev-vdW-DF2": [-0.01, 0.28, 9.8, 10.4, 10.7], "r²SCAN+rVV10": [-0.05, 0.35, 9.1, 9.8, 10.2], "optB88-vdW": [-0.01, 0.28, 9.8, 10.4, 10.7], "RPBE": [0.09, 0.4, 8.6, 9.3, 9.9], "bonds_at_the_saddle": "Si–Cl 2.73 Å", "log10_prefactor": 12.8}, {"step": "SiHCl2* → SiCl2* + H*", "times": "3", "rev-vdW-DF2": [0.01, 0.06, 13.0, 13.0, 13.1], "r²SCAN+rVV10": [-0.03, 0.03, 13.0, 13.1, 13.1], "optB88-vdW": [0.02, 0.09, 12.7, 12.8, 12.9], "RPBE": [0.06, 0.09, 12.6, 12.8, 12.9], "bonds_at_the_saddle": "Si–H 2.21 Å", "log10_prefactor": 13.6}, {"step": "SiCl2* → SiCl2(g)", "times": "3", "rev-vdW-DF2": [2.17, 2.17, -5.4, -1.6, 1.0], "r²SCAN+rVV10": [2.61, 2.61, -10.1, -5.4, -2.2], "optB88-vdW": [2.15, 2.15, -5.2, -1.4, 1.2], "RPBE": [1.51, 1.51, 1.6, 4.2, 6.0], "log10_prefactor": 17.5}, {"step": "SiHCl* → SiCl* + H*", "times": "2", "rev-vdW-DF2": [-0.46, 0.03, 13.0, 13.0, 13.0], "r²SCAN+rVV10": [-0.69, 0.0, 13.0, 13.1, 13.1], "optB88-vdW": [-0.3, 0.14, 11.8, 12.0, 12.2], "RPBE": [-0.51, 0.0, 13.0, 13.1, 13.1], "bonds_at_the_saddle": "Si–H 2.16 Å", "log10_prefactor": 13.3}, {"step": "SiCl* → Cl* + Si*", "times": "2", "rev-vdW-DF2": [0.95, 2.8, 4.5, 5.8], "r²SCAN+rVV10": [0.47, 1.23, -0.3, 2.0, 3.6], "optB88-vdW": [0.31, 0.86, 3.8, 5.4, 6.5], "RPBE": [0.6, 1.21, 0.0, 2.2, 3.8], "bonds_at_the_saddle": "Si–Cl 2.77 Å", "log10_prefactor": 12.9}, {"step": "C2* + H* → CHC*", "times": "3", "rev-vdW-DF2": [0.86, 4.5, 6.0, 7.1], "r²SCAN+rVV10": [-0.31, 1.09, 2.0, 4.0, 5.4], "optB88-vdW": [-0.41, 0.9, 4.0, 5.7, 6.8], "RPBE": [-0.49, 0.81, 5.0, 6.4, 7.5], "bonds_at_the_saddle": "C–H 1.61 Å", "log10_prefactor": 13.6}, {"step": "CHC* + H* → C2H2*", "times": "3", "rev-vdW-DF2": [-1.01, 0.82, 4.9, 6.4, 7.4], "r²SCAN+rVV10": [-0.97, 0.94, 3.6, 5.3, 6.4], "optB88-vdW": [-1.03, 0.9, 4.0, 5.6, 6.7], "RPBE": [-1.07, 0.85, 4.6, 6.1, 7.1], "bonds_at_the_saddle": "C–H 1.60 Å", "log10_prefactor": 13.6}, {"step": "C2H2* → C2H2(g)", "times": "3", "rev-vdW-DF2": [2.65, 2.65, -10.1, -5.3, -2.0], "r²SCAN+rVV10": [3.03, 3.03, -14.1, -8.6, -4.8], "optB88-vdW": [2.56, 2.56, -9.1, -4.5, -1.3], "RPBE": [2.01, 2.01, -3.2, 0.3, 2.8], "log10_prefactor": 18.0}, {"step": "Cl* + H* → HCl*", "times": "4", "rev-vdW-DF2": [1.09, 1.17, 1.6, 3.7, 5.1], "r²SCAN+rVV10": [1.31, 1.41, -1.0, 1.5, 3.3], "optB88-vdW": [1.06, 1.15, 1.7, 3.8, 5.2], "RPBE": [0.92, 1.01, 3.2, 5.0, 6.3], "bonds_at_the_saddle": "Cl–H 1.47 Å", "log10_prefactor": 13.9}, {"step": "HCl* → HCl(g)", "times": "4", "rev-vdW-DF2": [0.28, 0.28, 11.7, 12.0, 12.2], "r²SCAN+rVV10": [0.34, 0.34, 10.9, 11.4, 11.7], "optB88-vdW": [0.31, 0.31, 11.3, 11.7, 12.0], "RPBE": [-0.08, 0.0, 13.0, 13.1, 13.1], "log10_prefactor": 14.4}, {"step": "Co* → Co(s)", "reaction_energy_eV": {"rev-vdW-DF2": 1.18, "r²SCAN+rVV10": 1.08, "optB88-vdW": 1.07, "RPBE": 1.26}}, {"step": "1/2 Co(s) + Si* → 1/2 CoSi2(s)", "times": "2", "reaction_energy_eV": {"rev-vdW-DF2": -0.68, "r²SCAN+rVV10": -0.55, "optB88-vdW": -0.61, "RPBE": -0.56}}]}]}, "competing_reactions": {"fastest_steps_of_each_reactant_and_ligand": {"Co(acac)2*": [{"step": "Co(acac)2* → Co(acac)* + acac*", "values": "as above"}, {"step": "Co(acac)2* → Co(CH3C(O)CC(CH3)O)(acac)* + H*", "rev-vdW-DF2": [0.56, 1.27, 2.1, 4.2, 5.6], "r²SCAN+rVV10": [0.66, 1.43, 0.4, 2.8, 4.5], "optB88-vdW": [0.7, 1.3, 1.8, 3.9, 5.5], "RPBE": [0.32, 1.31, 1.7, 3.8, 5.4], "bonds_at_the_saddle": "C–H 1.83 Å", "log10_prefactor": 15.4}, {"step": "Co(acac)2* + H* → Co(acac)* + Hacac*", "note": "Its top isn't a converged saddle, but is held where a learned potential's was.", "rev-vdW-DF2": [-1.21, -9.1, -5.1, -2.4], "r²SCAN+rVV10": [-0.93, 2.24, -10.4, -6.3, -3.3], "optB88-vdW": [-0.95, 2.11, -9.0, -5.1, -2.3], "RPBE": [-1.01, 1.92, -6.9, -3.4, -0.9], "log10_prefactor": 13.5}, {"step": "Co(acac)2* → Co(acac)2(g)", "rev-vdW-DF2": [3.08, 3.08, -11.7, -6.0, -2.0], "r²SCAN+rVV10": [3.24, 3.24, -13.3, -7.3, -3.2], "optB88-vdW": [3.13, 3.13, -12.1, -6.4, -2.3], "RPBE": [0.18, 0.18, 13.0, 13.1, 13.1], "log10_prefactor": 21.1}], "SiH2Cl2*": [{"step": "SiH2Cl2* → SiHCl2* + H*", "rev-vdW-DF2": [-0.88, 0.0, 13.0, 12.9, 12.8], "r²SCAN+rVV10": [-1.17, 0.0, 13.0, 13.1, 13.1], "optB88-vdW": [-0.73, 0.0, 12.6, 12.6, 12.5], "RPBE": [-0.7, 0.01, 12.3, 12.2, 12.2], "bonds_at_the_saddle": "Si–H 1.56 Å", "log10_prefactor": 12.9}, {"step": "SiH2Cl2* → SiH2Cl2(g)", "rev-vdW-DF2": [12.0, 12.6, 13.0], "r²SCAN+rVV10": [0.48, 0.48, 11.5, 12.2, 12.6], "optB88-vdW": [0.5, 0.5, 11.2, 11.9, 12.4], "RPBE": [-0.17, 0.0, 13.0, 13.1, 13.1], "log10_prefactor": 16.4}, {"step": "SiH2Cl2* → SiH2Cl* + Cl*", "rev-vdW-DF2": [-0.94, 7.6, 8.4, 8.9], "r²SCAN+rVV10": [-1.22, 0.45, 7.4, 8.2, 8.8], "optB88-vdW": [-0.8, 0.48, 7.1, 7.9, 8.5], "RPBE": [-0.64, 0.73, 4.4, 5.7, 6.7], "bonds_at_the_saddle": "Cl–Si 2.20 Å", "log10_prefactor": 12.1}], "acac*": [{"step": "acac* → CH3C(O)CC(CH3)O* + H*", "values": "as above"}, {"step": "acac* → CH3C(CH)O* + CH3CO*", "rev-vdW-DF2": [-0.03, 0.61, 7.5, 8.6, 9.4], "r²SCAN+rVV10": [-0.15, 0.64, 7.2, 8.3, 9.1], "optB88-vdW": [-0.02, 0.61, 7.6, 8.6, 9.4], "RPBE": [-0.21, 0.52, 8.5, 9.4, 10.1], "bonds_at_the_saddle": "C–C 2.16 Å", "log10_prefactor": 14.0}, {"step": "acac* → CH3CCHC(CH3)O* + O*", "rev-vdW-DF2": [-1.22, 0.56, 7.6, 8.5, 9.2], "r²SCAN+rVV10": [-1.37, 0.56, 7.5, 8.5, 9.2], "optB88-vdW": [-1.24, 0.59, 7.2, 8.2, 8.9], "RPBE": [-1.21, 0.67, 6.4, 7.5, 8.4], "bonds_at_the_saddle": "C–O 1.78 Å", "log10_prefactor": 13.4}]}, "the_precursor_alone": {"about": "One dose and purge of the precursor on the clean face at 400 °C, in rev-vdW-DF2's simulation.", "gases_given_off_less_taken_up_per_nm2": {"H2(g)": 4.1, "Co(acac)2(g)": -1.1, "C2H2(g)": 0.23, "CH3CCH(g)": 0.22}, "left_on_each_nm2": {"Si*": 7.1, "O*": 4.2, "Co*": 3.9, "CH2CCCCH*": 1.5, "CH2CCC*": 0.47, "C2*": 0.13}, "one_of_its_routes": "Co(acac)2(g) → Co* + 2 CH2CCCCH* + 4 H2(g) + 4 O*", "steps": [{"step": "Co(acac)2(g) → Co(acac)2*", "values": "as above"}, {"step": "Co(acac)2* → Co(acac)* + acac*", "values": "as above"}, {"step": "Co(acac)* → Co(CH3C(O)CC(CH3)O)* + H*", "values": "as above"}, {"step": "Co(CH3C(O)CC(CH3)O)* → Co* + CH3C(O)CC(CH3)O*", "values": "as above"}, {"step": "acac* → CH3C(O)CC(CH3)O* + H*", "values": "as above"}, {"step": "CH3C(O)CC(CH3)O* → CH3CCC(CH3)O* + O*", "times": "2", "values": "as above"}, {"step": "CH3CCC(CH3)O* → CH3CCCCH3* + O*", "times": "2", "values": "as above"}, {"step": "CH3CCCCH3* → CH3CCCCH2* + H*", "times": "2", "values": "as above"}, {"step": "CH3CCCCH2* → CH2CCCCH2* + H*", "times": "2", "values": "as above"}, {"step": "CH2CCCCH2* → CH2CCCCH* + H*", "times": "2", "values": "as above"}, {"step": "2 H* → H2*", "times": "4", "values": "as above"}, {"step": "H2* → H2(g)", "times": "4", "values": "as above"}]}, "by_thermodynamics": {"about": "Each reactant's most favourable overall reaction by itself or with the film, whatever its rate, among the calculated solids and this network's gases, by rev-vdW-DF2's free energy at 300 °C.", "Co(acac)2": {"reaction": "13 CoSi2(s) + Co(acac)2(g) → 14 CoSi(s) + 2 SiO2(s) + 10 SiC(s) + 7 H2(g)", "electronic energy, and free energy at 200, 300 and 400 °C with each gas at 1 bar, in eV": {"rev-vdW-DF2": [-13.3, -16.89, -17.33, -17.77], "r²SCAN+rVV10": [-13.36, -16.95, -17.39, -17.83], "optB88-vdW": [-13.88, -17.47, -17.92, -18.35], "RPBE": [-9.16, -12.75, -13.19, -13.63]}, "agreement": "The functionals agree on the sign at 300 °C, where they differ by up to 4.73 eV, or 29% of its mean size."}, "SiH2Cl2": {"reaction": "SiH2Cl2(g) → 1/2 Si(s) + 1/2 SiCl4(g) + H2(g)", "electronic energy, and free energy at 200, 300 and 400 °C with each gas at 1 bar, in eV": {"rev-vdW-DF2": [-0.11, -0.29, -0.31, -0.35], "r²SCAN+rVV10": [-0.09, -0.27, -0.3, -0.33], "optB88-vdW": [-0.08, -0.26, -0.29, -0.32], "RPBE": [0.05, -0.13, -0.16, -0.19]}, "agreement": "The functionals agree on the sign at 300 °C, where they differ by up to 0.15 eV, or 57% of its mean size."}}, "decomposition_in_the_gas": {"method": "Single points in Gaussian bases in our DFT code, on PBE0-D3(BJ) structures, for the single steps that a search with the learned potential OrbMol-v2 found likeliest. Saddles have transition-state theory's rates, and bonds that break without one a ceiling, from rejoining at every collision. The rates are for 10 Pa of the vapour in 100 Pa of N2, and are forward ones alone, so less is lost where the products rejoin. Surfaces, chains and routes of several steps aren't counted, and can be far faster. Against 5 measured rates of silanes' and aluminium alkyls' eliminations at high pressure, the rates were off by a mean factor of 18.1 in ωB97M-V, 19.8 in PBE0-D3(BJ) and 86.0 in r²SCAN-D4. As free-energy barriers, in ωB97M-V, 8 differences between them of over 0.2 eV (0.68 on average) were 29% off, and 100% had the right sign. So ωB97M-V missed our pass mark (tenfold, with differences under 50% off and 85% right in sign). No transition metal's rate was checked, nor the slowing at low pressure. These rates aren't in the simulation.", "Co(acac)2": {"fastest_at_400_°C": "Co(acac)2 → Co(acac)(CH3) + CH3C(O)CHCO", "log10 of a ceiling on the calculated channels' forward rate per second at 200, 300 and 400 °C": {"ωB97M-V": [-13.3, -8.4, -4.9], "PBE0-D3(BJ)": [-13.6, -8.6, -5.1], "r²SCAN-D4": [-11.6, -6.2, -3.0], "ωB97M(2)": [-12.9, -8.0, -4.6]}}, "SiH2Cl2": {"fastest_at_400_°C": "SiH2Cl2 → SiHCl + HCl", "log10 of the calculated channels' forward rate per second at 200, 300 and 400 °C": {"ωB97M-V": [-18.9, -13.3, -9.4], "PBE0-D3(BJ)": [-17.4, -12.1, -8.4], "r²SCAN-D4": [-18.2, -12.7, -8.9], "ωB97M(2)": [-19.7, -14.0, -10.0], "CCSD(T)": [-19.3, -13.6, -9.7]}}}}, "simulated_growth": {"about": "Simulated every 25 °C. Growth is the metal's atoms a nm² in the last cycle, and counts from 0.15. It's unlimited, as in chemical vapour deposition, if it's over 30 or if a dose of the precursor by itself still deposits over a quarter as much after 200 to 1,900 s of it, on the shared steps, which lack any traps or routes that this cycle's add. That deposit may then still be changing, by tenfold or more. What one reactant deposits otherwise is named at about that share, and etching is a net loss of the metal. Such rates assume an endless supply of gas. Self-limited growth needn't be saturated, since the cycle may clear the residues that stop a reactant by itself. A window is where growth is self-limited, the metal's share of the deposit is within 9 at.% of the film's, the precursor doesn't go on depositing with its residues, and no foreign solid is named. One is named only if it's favoured at the end of every dose (in unlimited growth, of the precursor's), among the elements and the incomplete set of compounds, nearly all binary, that were calculated. The face also has to hold over one atom a nm² of each of its foreign elements, even if only in whole ligands, so a solid may be favoured within a window too. Of several, the one that gains most for each of its atoms is named, though another may be more stable. All four functionals put every checked deposition from a halide, a carbonyl or RuO4 too far uphill, by about half of its enthalpy's mean size, so a lack of growth, or etching, may be false even where they agree.", "doubt": "The precursor's carbon has no sink in the model's main runs, so any that stays shuts the face, and limits the growth by assumption. A lack of deposition by the precursor alone, or a window's upper end, is therefore no sign that it's stable. In the other limit, if its carbon can also become graphite with no barrier, which may be too easy, the precursor alone still stops up to 650 °C in rev-vdW-DF2. Other residues, or fragments that don't reach bare C, can still shut the face, so that is no sign of stability either. Each functional takes free Co(acac)2 at its own lowest spin, with 1 unpaired electron in rev-vdW-DF2, but 3 in r²SCAN+rVV10. On the face they all began from rev-vdW-DF2's spin, so one that favours another may bind it too weakly, by up to several tenths of an eV. Near or below the simulated amounts of O* and SiCl*, DFT's layers rebuild the face or react, so their saturation is unsure, and a real face may go on reacting.", "rev-vdW-DF2": {"outcomes": {"50 to 375 °C": "no growth of CoSi2, with solid C favoured", "400 to 575 °C": "no growth of CoSi2, with solid SiO2 favoured", "600 to 625 °C": "self-limited growth, with solid SiO2 favoured", "650 °C": "self-limited growth"}, "°C": [100, 150, 200, 250, 300, 350, 400], "Co in a cycle": [0.0098, 0.0082, 0, 0, 0, 0.011, 0], "Si in a cycle": [0.02, 0.016, 0, 0, 0.0087, 0.022, 0.0061], "Co from the precursor alone, with no sink for its carbon": [0, 0, 0, 0, 0, 0, 0], "Co from the precursor alone, if its residues can form solids, and its carbon graphite, with no barrier": [0, 0, 0, 0, 0, 0.019, 0.0069], "still_changing_in_the_last_cycle": "100 to 225 and 300 to 400 °C", "C left in broken ligands by its first dose": [20, 19, 15, 9.4, 9.5, 9.6, 9.5], "at_400_°C_where_the_cycles_give_no_growth": {"left_on_each_nm2": {"Si*": 15, "O*": 9.9, "Co*": 0.13, "SiCl*": 0.12}, "most_limiting_step": "None was confirmed. Making Cl* + OH* → HCl* + O* ten times faster both ways raises the growth a few cycles later from 0.0024 to 0.0056, the most of 28 tried that pile up no residue, but that gain fades. Over the last 20 of 200 more cycles the mean growth is 8.4e-06 with that haste, and 0.00012 without. No other step was followed so long."}}, "r²SCAN+rVV10": {"outcomes": {"50 °C": "no growth of CoSi2, with solid SiO2 favoured", "75 to 400 °C": "no growth of CoSi2, with solid C favoured", "425 to 650 °C": "no growth of CoSi2, with solid SiO2 favoured"}, "°C": [100, 150, 200, 250, 300, 350, 400], "Co in a cycle": [0, 0.013, 0, 0, 0, 0, 0.0085], "Si in a cycle": [0, 0.025, 0, 0, 0, 0.0054, 0.017], "Co from the precursor alone, with no sink for its carbon": [0, 0, 0, 0, 0, 0, 0], "Co from the precursor alone, if its residues can form solids, and its carbon graphite, with no barrier": [0, 0, 0, 0, 0, 0, 0.015], "still_changing_in_the_last_cycle": "150, 400 to 425 and 650 °C", "C left in broken ligands by its first dose": [12, 12, 10, 10, 10, 10, 9.7], "at_400_°C_where_the_cycles_give_no_growth": {"left_on_each_nm2": {"Si*": 11, "O*": 8.0, "SiCl*": 2.1, "CH2CCC*": 0.51}, "most_limiting_step": "The face is still slowly filling with O, of which the doses remove less than they bring."}}, "optB88-vdW": {"outcomes": {"50 to 325 °C": "no growth of CoSi2, with solid C favoured", "350 to 600 °C": "no growth of CoSi2, with solid SiO2 favoured", "625 to 650 °C": "self-limited growth, with solid SiO2 favoured"}, "°C": [100, 150, 200, 250, 300, 350, 400], "Co in a cycle": [0, 0, 0, 0, 0, 0.0099, 0], "Si in a cycle": [0, 0, 0, 0, 0.0076, 0.02, 0], "Co from the precursor alone, with no sink for its carbon": [0, 0, 0, 0, 0, 0, 0], "Co from the precursor alone, if its residues can form solids, and its carbon graphite, with no barrier": [0, 0, 0, 0, 0, 0, 0], "still_changing_in_the_last_cycle": "325 to 400 °C", "C left in broken ligands by its first dose": [22, 20, 12, 7.9, 8.8, 8.7, 8.4], "at_400_°C_where_the_cycles_give_no_growth": {"left_on_each_nm2": {"Si*": 15, "O*": 10, "Co*": 0.065}, "most_limiting_step": "None was confirmed. Making Cl* + OH* → HCl* + O* ten times faster both ways raises the growth a few cycles later from 0.0013 to 0.0032, the most of 12 tried that pile up no residue, but that gain fades. Over the last 20 of 200 more cycles the mean growth is 5.2e-06 with that haste, and 3e-05 without. No other step was followed so long."}}, "RPBE": {"outcomes": {"50 to 650 °C": "no growth of CoSi2"}, "°C": [100, 150, 200, 250, 300, 350, 400], "Co in a cycle": [0, 0, 0, 0, 0, 0, 0], "Si in a cycle": [0, 0, 0, 0, 0, 0, 0], "Co from the precursor alone, with no sink for its carbon": [0, 0, 0, 0, 0, 0, 0], "Co from the precursor alone, if its residues can form solids, and its carbon graphite, with no barrier": [0, 0, 0, 0, 0, 0, 0], "still_changing_in_the_last_cycle": "575 and 650 °C", "C left in broken ligands by its first dose": [0.0076, 0.0057, 0, 0, 0, 0, 0], "at_400_°C_where_the_cycles_give_no_growth": {"left_on_each_nm2": {"Si*": 10, "Co*": 4.5, "O*": 0.4}, "most_limiting_step": "Cl* + H* → HCl*, in the dose and purge of SiH2Cl2. Its barrier on the bare face is 1.01 eV. Made ten times faster both ways, it raises the growth a few cycles later from 0.0014 to 0.0034, the most of 28 tried that pile up no residue. Over the last 20 of 200 more cycles the mean growth is 0.0048 with that haste, and 0.00054 without."}}, "rev-vdW-DF2, if every adsorbate crowds every other": {"50 to 175 °C": "no growth of CoSi2, with solid C favoured", "200 to 225 °C": "no growth of CoSi2, with solid SiO2 favoured", "250 to 400 °C": "no growth of CoSi2, with solid C favoured", "425 to 650 °C": "no growth of CoSi2, with solid SiO2 favoured"}, "rev-vdW-DF2, if a metal atom can join or leave the film with one halogen, as at a kink": {"50 to 375 °C": "no growth of CoSi2, with solid C favoured", "400 to 575 °C": "no growth of CoSi2, with solid SiO2 favoured", "600 to 625 °C": "self-limited growth, with solid SiO2 favoured", "650 °C": "self-limited growth"}}, "one_simulated_cycle": {"about": "Cycle 37 of rev-vdW-DF2's simulation at 600 °C, on each nm². Only the largest amounts are given.", "doses": [{"dose": "Co(acac)2", "gases_given_off_less_taken_up": {"H2(g)": 1.3, "CO(g)": 0.52, "Co(acac)2(g)": -0.21, "C2H2(g)": 0.052, "CH3CCH(g)": 0.04, "CH2CCCCH2(g)": 0.0065}, "left_after_its_purge": {"Si*": 15, "O*": 8.2, "C2*": 0.64, "Co*": 0.24}, "change_in_solids": {}}, {"dose": "SiH2Cl2", "gases_given_off_less_taken_up": {"SiH2Cl2(g)": -3300, "SiCl2(g)": 3300, "H2(g)": 3300, "HCl(g)": 0.83, "C2H2(g)": 0.49, "CO(g)": 0.31}, "left_after_its_purge": {"Si*": 15, "O*": 7.9}, "change_in_solids": {"CoSi2(s)": 0.2}}]}, "simulated_window_up_to_400_°C": {"rev-vdW-DF2": "none", "r²SCAN+rVV10": "none", "optB88-vdW": "none", "RPBE": "none", "agreement": "No functional has one.", "rev-vdW-DF2, if every adsorbate crowds every other": "none", "rev-vdW-DF2, if a metal atom can join or leave the film with one halogen, as at a kink": "none"}}